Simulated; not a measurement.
{"formula": "CaAl2Si3O10·2H2O", "space_group": "Cc", "property": "refractive index and optical absorption", "method": {"name": "r²SCAN by independent particles, moved to HSE06's gap, without excitons, local fields, phonons or spin–orbit coupling", "program": "dft", "known_error": "In our tests on 54 crystals with direct gaps over 1.2 eV, it missed the refractive index measured below the gap by 3% on average, while Abbe numbers were about a quarter too high, and absorption near the edge was often only half the measured."}, "notes": ["The onsets share the error of HSE06's gap. In our tests on 19 crystals other than halides to which it gave over 6 eV, HSE06 missed the measured gap, mostly an edge of absorption, by 0.65 eV on average, and was usually too narrow.", "The remaining notes are on the crystal's structure and ground state.", "The gap in r²SCAN is typically 20 to 30% too narrow, by our tests."], "values": {"refractive_index_at_long_wavelengths": 1.49, "electronic_permittivity": 2.22, "refractive_index_at_589_nm": 1.5, "refractive_index_at_589_nm_by_polarisation": {"along b": 1.49, "at 12° from a": 1.49, "at 32° from c": 1.51}, "birefringence_at_long_wavelengths": 0.016, "birefringence_at_589_nm": 0.017, "abbe_number": 78, "onset_of_direct_absorption_at_1_per_μm_eV": 7.66, "onset_above_band_gap_eV": 0.88, "onset_of_direct_absorption_at_10_per_μm_eV": 8.46, "direct_absorption_at_589_nm_per_μm": 0, "efficiency_of_an_ideal_solar_cell_0.5_μm_thick_by_direct_absorption_percent": 0.0}, "measured": ["Measured on CaSi3Al2O10(H2O)2 (metascolecite): refractive index 1.523 (at 589 nm, mean index, partly dehydrated scolecite)."], "structure": {"cell": {"a": 6.521, "b": 18.126, "c": 9.957, "beta": 109.11}, "sites": [["Ca", "4a", -0.0035, 0.1448, -0.0006], ["Al", "4a", 0.0667, 0.3398, 0.13], ["Al", "4a", 0.3847, 0.0834, 0.2643], ["H", "4a", 0.0082, 0.1358, 0.7163], ["H", "4a", 0.1192, 0.4559, 0.4871], ["H", "4a", 0.1972, 0.4135, 0.6331], ["H", "4a", 0.2447, 0.1092, 0.7923], ["Si", "4a", 0.1942, 0.2217, 0.367], ["Si", "4a", 0.267, 0.0294, 0.5211], ["Si", "4a", 0.3539, 0.3736, 0.9303], ["O", "4a", 0.0165, 0.0562, 0.4518], ["O", "4a", 0.1213, 0.1319, 0.81], ["O", "4a", 0.1497, 0.389, 0.789], ["O", "4a", 0.1813, 0.3038, 0.3013], ["O", "4a", 0.215, 0.161, 0.2516], ["O", "4a", 0.2307, 0.4228, 0.5452], ["O", "4a", 0.2639, 0.0512, 0.091], ["O", "4a", 0.2805, 0.3633, 0.0689], ["O", "4a", 0.3787, 0.023, 0.3983], ["O", "4a", 0.4013, 0.087, 0.6416], ["O", "4a", 0.4098, 0.2265, 0.5087], ["O", "4a", 0.4818, 0.2991, 0.91]], "relaxed_in": "r²SCAN", "starting_structure": "a calculated one from the Materials Project"}, "ground_state": {"method": "r²SCAN", "program": "dft", "energy_above_hull_meV_per_atom": 21, "magnetic_order": "none"}, "notes_on_the_results": {"notes": ["Every transition is moved up by 1.14 eV, which makes the least direct gap 6.78 eV, as in HSE06. That is also its band gap.", "The transition across r²SCAN's least direct gap, at Γ, is weak: its Kane energy 2|p|²/m is 0.01 eV, as a mean over polarisations. That is summed over the 2 transitions within about 0.03 eV of the lowest. The first transition at that point whose mean Kane energy is 1 eV or more lies 1.42 eV higher.", "Direct absorption that is under 1 per μm, but can still matter in a thick piece, begins at the least direct gap of 6.78 eV.", "Some polarisation reaches 1 per μm at 7.48 eV, and at 7.97 eV all of them do, a spread of 0.49 eV. The first polarisation lies nearly perpendicular to the ab plane and the last at 13° from a, 87° apart.", "Up to 14 eV, the mean ε₂, smoothed, has a peak of 2.4 at 12.2 eV."]}, "run_times": {"this_property": ["HSE06 single point with band energies (44 atoms, 10 k-points, bands at 4 k-points): 60 s on 16 vCPUs (AMD EPYC).", "r²SCAN single point with independent-particle optics, 2 runs (44 atoms, 45 k-points): 41 s (1 k-point for the optics, 96 empty bands) and 11 min (141 empty bands) on 16 vCPUs (AMD EPYC).", "Together these used 3.4 vCPU-hours."]}}